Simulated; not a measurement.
{"material": "amorphous As₂₈S₅₁Se₂₁", "nominal_atomic_percent": {"As": 28.0, "S": 51.0, "Se": 21.0}, "how_its_cells_were_made": "A learned potential (a NEP) cooled 6 melts of about 100 atoms (starting temperature 1200 K) at 0.7 K/ps, under 0.3 GPa, and another, PET-MAD, annealed them. VASP, in r²SCAN+rVV10 without spin, then relaxed each glass's atoms and volume at 0 K. The melts were cooled under a load, which was chosen to bring six trial glasses near their measured densities. So fast a quench leaves more disorder than a real glass has, and the composition may really crystallise or unmix.", "cell": "Number 3 of 6. One cell's values scatter about the glass's.", "atoms_in_the_cell": {"As": 28, "S": 51, "Se": 21}, "structure": {"method": "A learned potential's quench, last relaxed in r²SCAN+rVV10 by our DFT code.", "cubic_cell_side_angstrom": 14.05, "positions_angstrom": {"As": [[2.59, 13.44, 2.12], [8.24, 9.29, 2.25], [7.09, 8.39, 10.8], [9.13, 13.0, 4.12], [8.53, 1.62, 2.38], [5.67, 4.66, 7.18], [0.83, 11.51, 4.53], [8.14, 12.05, 8.06], [0.42, 7.5, 11.83], [11.19, 10.46, 5.97], [6.09, 0.53, 8.17], [0.51, 7.67, 8.61], [0.6, 12.22, 9.11], [6.76, 8.53, 7.21], [3.33, 8.96, 8.3], [5.29, 3.74, 3.04], [4.49, 10.77, 11.55], [12.07, 0.11, 4.75], [10.78, 10.65, 0.22], [11.27, 7.1, 7.43], [13.28, 7.78, 0.98], [13.02, 11.69, 12.08], [2.5, 0.33, 7.58], [11.58, 3.24, 10.31], [11.51, 7.0, 4.01], [2.21, 3.26, 6.66], [7.85, 5.41, 2.3], [2.45, 8.65, 3.86]], "S": [[3.94, 8.08, 2.22], [4.61, 8.15, 6.61], [9.66, 9.83, 12.32], [6.56, 5.22, 4.2], [6.38, 10.02, 3.39], [11.44, 11.02, 10.13], [7.09, 7.07, 8.96], [2.26, 5.52, 6.28], [1.36, 9.15, 7.11], [2.57, 6.96, 9.18], [12.27, 9.11, 4.52], [9.34, 3.73, 2.49], [7.54, 3.34, 6.88], [6.18, 4.44, 1.09], [9.58, 11.43, 11.11], [6.98, 13.25, 6.52], [6.96, 8.24, 0.68], [2.35, 5.41, 4.2], [11.66, 12.35, 8.69], [9.36, 7.12, 4.79], [2.17, 1.43, 13.28], [7.3, 6.44, 12.09], [6.21, 11.29, 13.0], [13.24, 4.73, 13.03], [13.18, 3.56, 7.42], [2.03, 3.49, 8.97], [0.64, 13.37, 3.31], [8.39, 7.07, 13.68], [3.03, 11.57, 5.34], [1.25, 10.16, 2.72], [2.99, 1.59, 2.35], [11.45, 12.63, 13.41], [0.3, 9.19, 10.36], [7.71, 2.1, 8.48], [11.2, 12.73, 3.21], [12.56, 8.12, 12.94], [10.39, 9.14, 7.66], [4.8, 9.93, 2.08], [13.42, 3.12, 4.12], [9.51, 5.94, 6.47], [4.44, 2.89, 6.41], [10.04, 0.26, 5.76], [12.43, 4.17, 5.62], [12.05, 1.87, 3.27], [8.15, 1.27, 0.08], [4.87, 8.55, 11.36], [3.82, 2.83, 9.68], [10.43, 1.68, 11.46], [0.4, 13.56, 7.3], [11.47, 3.96, 13.84], [1.04, 6.85, 3.57]], "Se": [[6.36, 10.47, 8.57], [8.77, 11.49, 1.26], [2.54, 10.48, 13.08], [3.54, 13.68, 5.5], [12.02, 1.9, 8.35], [7.15, 13.32, 9.93], [2.15, 8.21, 13.41], [1.54, 2.58, 0.98], [6.41, 1.58, 3.41], [5.45, 12.87, 0.28], [0.28, 5.56, 0.69], [8.91, 10.8, 5.21], [5.22, 4.54, 9.58], [11.59, 1.82, 13.38], [11.01, 7.19, 1.67], [6.05, 1.0, 13.64], [10.87, 6.68, 9.8], [1.5, 13.5, 13.96], [13.81, 13.62, 10.99], [9.7, 4.66, 9.72], [3.03, 12.71, 9.2]]}}, "density": {"method": "The volume that VASP's r²SCAN+rVV10 gave after the learned potential's quench.", "known_error": "It was about 4% under the measured density in 32 chalcogenide glasses and films.", "g_per_cm3": 3.23}, "thermal_conductivity": {"method": "Calculated by the harmonic theory of Allen and Feldman, in r²SCAN+rVV10 without spin, by our plane-wave PAW DFT code. That relaxed the cell's atoms again at its volume, to 0.003 eV/Å, and found its force constants by perturbation theory, at 300 eV and Γ. They were interpolated to 4×4×4 wavevectors, with the long-ranged forces of the Born charges. A mode's diffusivity sums its couplings to the others by the heat flux, and we gave that sum's delta function a Gaussian's standard deviation of 0.54 meV, which is four spacings of the lower half of the modes. The modes have Bose–Einstein statistics, and the structure is frozen at every temperature. Anharmonicity, the long free paths of sound waves, any electrons' heat and a film's interfaces are left out.", "known_error": "It usually reads low, and it failed its check on changes. For about 35 chalcogenide glasses and films at room temperature, it gave a median of about 0.75 of the measured value, and 0.6 to 1.15 for eight in ten. Most bulk selenides read about 0.7, as did Ge₂Sb₂Te₅, the best-measured film, while one laboratory's films and two Te-rich glasses mostly read high. It followed the changes among bulk Ge–Ga–Se glasses, but among like tellurides it did worse than assuming none. Other temperatures are unchecked, and many such glasses soften or crystallise below 600 K.", "cautions": ["Some of these results are doubtful; see the notes after them."], "at_300_k_w_per_m_k": 0.15, "along_x_y_and_z_at_300_k_w_per_m_k": [0.136, 0.171, 0.143], "by_temperature_w_per_m_k": {"100 K": 0.135, "150 K": 0.143, "200 K": 0.147, "250 K": 0.149, "300 K": 0.15, "400 K": 0.152, "500 K": 0.152, "600 K": 0.153}, "notes_on_the_results": {"cautions": ["In this cell, some interpolated modes away from Γ are imaginary, and are left out."]}}, "dielectric_response": {"method": "Perturbation theory in r²SCAN+rVV10 by our DFT code, on one shifted k-point, with the ions' part from the harmonic modes at Γ. One soft mode can dominate that part in a cell.", "known_error": "These weren't checked against measurements, and defect levels in a quenched cell's gap can inflate them. In 99 chalcogenide cells the electronic constant was a median 6% above that of a method in VASP, and the static one 9%.", "electronic_dielectric_constant": 6.31, "static_dielectric_constant": 8.37, "mean_born_charges_e": {"As": 1.77, "S": -0.74, "Se": -0.56}}, "run_times": ["r²SCAN+rVV10 relaxation, perturbation theory with a field and Allen–Feldman sums in our DFT code (100 atoms): 640 s on 16 vCPUs (AMD EPYC)."]}